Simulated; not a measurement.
{"formula": "Ti5Ga3", "space_group": "P6_3/mcm", "property": "orbital make-up of the electronic states", "method": {"name": "r²SCAN, with Löwdin's projections of the states", "program": "our DFT code", "known_error": "In our tests on 61 crystals, our DFT code and VASP agreed within 0.05 eV on a centre and 1 point on a share nine times in ten, but another choice of orbitals often changes a share by 10 to 60% of itself, and typically moves a centre by 0.1 eV, or by 0.3 for an early metal's d and 0.7 for a metal's p."}, "notes": ["Our DFT code projects the states on free atoms' orbitals, made orthogonal by Löwdin's method, and our own script averages over energy, so counts and shares are approximate.", "A shell's centre is the mean energy of the middle 80% of its filled states, over all its element's atoms, and its marks are the means around their 10% and 90% points. Its count includes its share of the bonds, so a formally empty shell has one too.", "Energies are from the Fermi level, and states are counted down to −17 eV. A shell may have gaps between its marks, so its centre is a mean and needn't be a level. Weight in a distant band can pull a mark far out, and the centre too.", "Densities of states are of both spins, and are converged to about 5%, except beside narrow peaks and in dips. Those at the Fermi level are averaged over about 0.1 eV, so beside a steep edge they take in its tail.", "The rest of the states lies in shells that aren't named, such as most elements' outer s, or in no orbital, as between the atoms. Most metals' empty p shells aren't projected on, so their neighbours' counts and shares take in part of that weight.", "The remaining notes are on the crystal's structure and ground state.", "A real form can lie above another if it is made at high pressure or temperature. DFT can also misrank two forms, as r²SCAN puts rutile above anatase, and hcp Co above bcc.", "r²SCAN can give a metal moments that are too large, or that the real one lacks, and can choose the wrong order."], "caution": "The crystal's structure or ground state is in some doubt; see the notes after the results.", "values": {"filled_shells": {"Ti 3d": {"electrons_per_atom": 2.8, "centre_eV": -1.2, "lower_mark_eV": -3.9, "upper_mark_eV": -0.3}, "Ga 4s": {"electrons_per_atom": 1.2, "centre_eV": -6.46, "lower_mark_eV": -8.1, "upper_mark_eV": -3.3}, "Ga 4p": {"electrons_per_atom": 2.7, "centre_eV": -2.09, "lower_mark_eV": -5.1, "upper_mark_eV": -0.6}}, "states_at_the_fermi_level_per_eV_per_atom": 0.47, "mean_states_per_eV_per_atom_in_ranges_from_the_fermi_level": {"−1.5 to 0 eV": 1.15, "−0.3 to 0 eV": 0.82, "0 to 0.3 eV": 0.53, "0 to 1.5 eV": 0.83}, "shares_at_the_fermi_level_percent": {"Ti 3d": 91, "Ga 4p": 5, "the rest": 4}, "states_at_the_fermi_level_per_eV_per_atom_of_its_element": {"Ti 3d": 0.69, "Ga 4s": 0.004, "Ga 4p": 0.066}}, "structure": {"cell": {"a": 7.572, "c": 5.303}, "sites": [["Ti", "4d", "1/3", "2/3", 0], ["Ti", "6g", 0.239, 0, 0.25], ["Ga", "6g", 0.6059, 0, 0.25]], "relaxed_in": "r²SCAN", "starting_structure": "a calculated one from the Materials Project"}, "ground_state": {"method": "r²SCAN", "program": "our DFT code", "energy_above_hull_meV_per_atom": 26, "magnetic_order": "ferromagnetic"}, "notes_on_the_results": {"notes": ["Within 1.5 eV of the Fermi level the density of states, per eV and atom and averaged over about 0.1 eV, is highest (1.58) at −0.85 eV. It stays above half of that from −1.43 to −0.18 eV. Within 1.5 eV of the Fermi level it is lowest (0.47) at the Fermi level.", "The remaining notes are on the crystal's structure and ground state.", "The crystal lies 26 meV per atom above another structure of this formula, one from the Materials Project in space group I4/mcm."]}, "run_times": {"this_property": ["Our DFT code, r²SCAN single point with density of states (16 atoms, 252 k-points, 1,300-point k-mesh for the density of states, spin-polarised): 44 s on 16 vCPUs (AMD EPYC)."]}}